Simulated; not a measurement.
{"formula": "V2P4S13", "space_group": "P-1", "property": "refractive index and optical absorption", "method": {"name": "r²SCAN+rVV10 by independent particles, moved to HSE06's gap, without excitons, local fields, phonons or spin–orbit coupling", "program": "dft", "known_error": "We have no test on magnets, and in our tests on 54 other crystals with direct gaps over 1.2 eV, it missed the refractive index measured below the gap by 3% on average."}, "notes": ["HSE06 can open a false gap in a magnetic chalcogenide, pnictide or intermetallic compound of V, Cr, Fe, Co or Ni that is really a metal, or make a real gap far too wide: in one of our tests three times the measured one.", "The onsets share the error of HSE06's gap. In our tests on 44 magnetic insulators of 3d metals, HSE06 missed the measured gap, mostly an edge of absorption, by 0.7 eV on average, and was usually too wide.", "Coordinates of k are in the reciprocal axes of the conventional cell.", "The remaining notes are on the crystal's structure and ground state.", "Without a U, the gap in r²SCAN+rVV10 of a compound with moments on an open d shell can be several times too narrow.", "r²SCAN+rVV10 can choose the wrong magnetic order, or give one to a crystal that really has none."], "caution": "Some of these results are doubtful; see the notes after them.", "values": {"refractive_index_at_long_wavelengths": 2.3, "electronic_permittivity": 5.28, "refractive_index_at_589_nm": 2.44, "refractive_index_at_589_nm_by_polarisation": {"at 52° from a": 2.24, "at 42° from b": 2.48, "at 36° from c": 2.58}, "birefringence_at_long_wavelengths": 0.237, "birefringence_at_589_nm": 0.336, "abbe_number": null, "onset_of_direct_absorption_at_1_per_μm_eV": 2.4, "onset_above_band_gap_eV": 0.02, "onset_of_direct_absorption_at_10_per_μm_eV": 3.51, "direct_absorption_at_589_nm_per_μm": 0, "efficiency_of_an_ideal_solar_cell_0.5_μm_thick_by_direct_absorption_percent": 10.8}, "structure": {"cell": {"a": 9.112, "b": 9.717, "c": 11.637, "alpha": 72.34, "beta": 69.34, "gamma": 69.78}, "sites": [["V", "2i", 0.1021, 0.0034, 0.1122], ["V", "2i", 0.3953, 0.4976, 0.3889], ["P", "2i", 0.0027, 0.257, 0.8937], ["P", "2i", 0.2594, 0.4286, 0.2228], ["P", "2i", 0.2761, 0.0659, 0.2523], ["P", "2i", 0.3744, 0.7677, 0.4789], ["S", "2i", 0.0263, 0.1788, 0.7432], ["S", "2i", 0.0363, 0.1344, 0.2849], ["S", "2i", 0.0747, 0.5069, 0.1284], ["S", "2i", 0.1547, 0.8464, 0.9587], ["S", "2i", 0.1739, 0.3904, 0.408], ["S", "2i", 0.1962, 0.7069, 0.456], ["S", "2i", 0.2062, 0.2066, 0.9434], ["S", "2i", 0.3591, 0.999, 0.4155], ["S", "2i", 0.3679, 0.9133, 0.1431], ["S", "2i", 0.3809, 0.7335, 0.6552], ["S", "2i", 0.4006, 0.2339, 0.1472], ["S", "2i", 0.4164, 0.5551, 0.1672], ["S", "2i", 0.4126, 0.3674, 0.612]], "relaxed_in": "r²SCAN+rVV10", "starting_structure": "a measured one from the Crystallography Open Database"}, "ground_state": {"method": "r²SCAN+rVV10", "program": "dft", "energy_above_hull_meV_per_atom": 0, "magnetic_order": "ferrimagnetic"}, "notes_on_the_results": {"notes": ["Every transition is moved up by 1.55 eV, which makes the least direct gap 2.39 eV, as in HSE06. That is also its band gap, to within 0.02 eV.", "The transition across r²SCAN+rVV10's least direct gap, at the zone-boundary point k = (0.5, 0.5, 0), is weak: its Kane energy 2|p|²/m is 0.01 eV, as a mean over polarisations. That is summed over the 3 transitions within about 0.03 eV of the lowest. The first transition at that point whose mean Kane energy is 1 eV or more lies 2.16 eV higher.", "Some polarisation reaches 1 per μm at 2.39 eV, but from 2.99 to 3.17 eV none does, and only at 3.25 eV do they all. The first polarisation lies at 37° from b and the last at 45° from c, 73° apart. In between, the strongest absorption falls back to 0.00 per μm, at 3.09 eV.", "Up to 9 eV, the mean ε₂, smoothed, has peaks of 0.79 at 2.5 eV, 1.8 at 3.6 eV and 6.1 at 6.5 eV.", "The mean index rises by 0.0918 from 656 to 486 nm, for an Abbe number of 15.7, which doesn't count, since the crystal absorbs at or near those wavelengths.", "Sunlight (AM1.5G) offers 7.8 mA/cm² above the band gap of 2.38 eV, of which a film 500 nm thick on a mirror, with no reflection at its front, absorbs 5.7. With only the radiative loss of a perfect absorber with that gap, a film's efficiency would be 10.8%. That is as uncertain as the absorption near the edge.", "The shift exceeds the gap that it corrects, so the strength of the absorption near the edge is uncertain. Where that absorption is strong, the index is uncertain too, even at long wavelengths. In a magnet one shift for all transitions is crude, and those within an ion's own shell, which colour many such crystals, are missing. Local fields would lower the index and the absorption most for light polarised perpendicular to its layers. In our tests on four layered semiconductors, that index less the one within the layers was 0.2 to 0.6 too high, so a large birefringence may be half the real one, and a small one many times too small or of the wrong sign.", "A weaker band lies below the main absorption, and the onset at 1 per μm may be either's.", "The remaining notes are on the crystal's structure and ground state.", "Its opposed V moments are equal, as in an antiferromagnet, and it counts as ferrimagnetic only because no symmetry relates their sites."]}, "run_times": {"this_property": ["HSE06 single point with band energies (38 atoms, 8 k-points, bands at 1 k-point, spin-polarised): 67 s on 32 vCPUs (AMD EPYC).", "r²SCAN+rVV10 single point with independent-particle optics, 2 runs (38 atoms, 48 k-points, spin-polarised): 3.0 min (1 k-point for the optics, 75 empty bands) and 38 min (183 empty bands) on 16 vCPUs (AMD EPYC).", "Together these used 12 vCPU-hours."]}}